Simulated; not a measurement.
{"film": "amorphous In–Ga oxide (In:Ga = 1:1)", "defect": "one H in an oxygen vacancy", "method": "Plane-wave PAW DFT in VASP 6.6.1, with the potentials In_d, Ga_d_GW, Zn, O and H, at 450 eV, in a periodic amorphous cell of about 72 metal atoms, made self-consistent at the one k-point (¼, ¼, ¼). Each run begins with a rough one in PBEsol, which in a charged cell gives a BRMIX warning, as it starts from neutral atoms. Every run is a single point at a structure that r²SCAN relaxed in our DFT code, in a cell that a learned potential had quenched. A defect's structure is a minimum from a search about one site. It needn't be the lowest there, nor its charge the stable one. The cell has one defect for about 100 O, and a uniform background cancels any charge. Its O are matched to the perfect film's by the least movement, which also names any vacant site, and a distance from the defect is from the nearest of that site and its H. r²SCAN and LAK are meta-GGAs, and HSE06 is a screened hybrid. A quadrupole coupling, as NMR sees it, is C_Q = eQV_zz/h, where V_zz is the largest principal value in size of the electric field gradient at the nucleus, with the atoms at rest and no spin. η is that tensor's asymmetry, from 0 to 1, and near 1 the sign of C_Q means little. Q is 2.85783 for ²H, −25.58 for ¹⁷O, 772 for ¹¹⁵In, 107 for ⁷¹Ga and 122 for ⁶⁷Zn, in mb (Pyykkö, Mol. Phys. 116, 1328, 2018), the last good to 8%. The cores are frozen, so their polarisation is left out. The atoms described are any H, any hydroxyl's O, the nearest metal to any H on metal and, where electrons are trapped, the nearby metal or pair of metals whose spheres gain most s electrons in r²SCAN. Beside an H, those must also match the metals that hold the electrons in our DFT code. If that leaves no O or no metal, the most changed one is added, which is that within 4 Å whose 1s level the defect moves most, up or down. In, Ga and Zn count as bonded to O within 2.65, 2.35 and 2.5 Å, and to H within 2.45, 2.2 and 2.25, and H to O within 1.3.", "film's_making": "The film is modelled by 8 cubic, periodic and stoichiometric cells of 180 atoms, with no surface and no hydrogen of their own. A learned potential cooled each from a melt, at 10 K/ps from 1,900 to 700 K, at no pressure. r²SCAN relaxed the cells to zero pressure, though a cube keeps a shear stress of about 1 GPa, and aged them: it put a vacancy (neutral, and +2) or a proton at each O, or a hydride beside each metal atom, relaxed, undid that and relaxed again, and kept any form that was over 0.04 eV lower with no O–O or metal–metal bond. A wider search can still find lower ones. A sputtered or ALD film isn't made so, and its structure may differ.", "known_errors": "Against PySCF's r²SCAN with all electrons in 11 small molecules, the gradients at In, Ga and Zn were on average 10 to 12% too small with the usual potentials, and 2 to 4% with semicore ones, which free the next s and p shells. With either they were about 4% too small at O, and 3% too large at H. In four cells of amorphous InGaZnO₄, semicore potentials raised In's by 10%, Ga's by 9% and Zn's by 4%. No value here is corrected for that. In five defects' cells with the usual potentials, a cutoff of 600 eV or four k-points moved an element's in r²SCAN by under 1% on average. No larger cell was tried, and no second code has repeated a film.", "lab_check": "Against seven measured couplings of Zn, Ga and O in crystalline oxides and hydroxides, r²SCAN's median miss was 20%, which misses our bar of 15%, LAK's 20% and HSE06's 18%. r²SCAN's were 20 to 26% too small at three Ga, 43% at the one Zn, and up to 17% too large at three O. With semicore potentials, which we tried afterwards, its median miss was 18%. We found none at In or H, or in a film.", "series": "Quadrupole couplings: single H atoms in oxygen vacancies in amorphous In–Ga oxide (In:Ga = 1:1)", "cell": {"name": "cell 7, site 87", "atoms_with_no_defect": "In36 Ga36 O108", "side_Å": 13.26, "film's_density_g/cm³": 6.02}, "charge": "+1", "hydrogen_is": "H on metal", "metals_about_the_vacant_site_in_the_perfect_film": "InGa2", "atoms_within_4_Å_of_the_defect_or_described_below,_by_their_numbers_in_this_cell,_xyz_in_Å": "the vacant site: -0.09 0.38 0.10; H 179: 0.00 0.00 0.00; Ga 49: 1.30 0.32 0.96; In 10: -0.69 -0.95 -1.48; O 97: 1.18 2.07 1.47; O 155: -1.35 2.56 -0.53; O 138: 1.05 -0.59 2.55; Ga 48: -0.26 3.09 0.90; O 91: 2.87 0.13 -0.07; O 135: 1.04 -2.69 0.81; O 111: 1.05 -1.65 -2.35; O 95: 1.41 2.71 -1.30; O 76: -1.56 -1.49 2.30; O 107: -2.57 -0.20 -1.84; O 157: -0.28 0.55 -3.14; O 146: -1.29 -2.86 -0.80; Ga 66: 0.20 -2.30 2.49; In 26: -0.33 2.61 -2.45; Ga 43: -3.65 0.40 -0.54; O 121: -3.52 0.51 1.32; In 3: 3.15 -1.51 -1.58; O 98: -1.51 3.25 2.22; Ga 67: -2.84 -0.29 2.82; Ga 50: 0.13 -3.95 -0.17", "about_this_form": ["The film doesn't go back once this defect is undone, so its changes include a lasting rearrangement."], "nuclei": [{"nucleus": "²H of atom 179", "is": "an H on metal", "neighbours_(and_how_many_O_each_metal_has)": "Ga at 1.65 Å (3 O), In at 1.89 Å (4 O); nearest O at 2.80 and 2.82 Å", "C_Q_MHz": {"r²SCAN": 0.09, "LAK": 0.094, "HSE06": 0.093}, "η": {"r²SCAN": 0.1, "LAK": 0.1, "HSE06": 0.1}}, {"nucleus": "¹⁷O of atom 98", "is": "the most changed O within 4 Å", "neighbours_(and_how_many_O_each_metal_has)": "Ga at 1.82 Å (4 O), Ga at 1.89 Å (4 O), In at 2.18 Å (6 O)", "from_the_defect_Å": 3.84, "in_the_perfect_film": "Ga at 1.89 Å (4 O), Ga at 1.89 Å (4 O), Ga at 1.98 Å (5 O)", "moved_from_there_Å": 1.3, "in_the_perfect_film_in_r²SCAN": {"C_Q_MHz": 6.02, "η": 0.4}, "C_Q_MHz": {"r²SCAN": 3.71, "LAK": 3.37, "HSE06": 3.9}, "η": {"r²SCAN": 0.58, "LAK": 0.59, "HSE06": 0.57}}, {"nucleus": "⁷¹Ga of atom 49", "is": "the nearest metal to an H on metal", "neighbours": "O at 1.83, 1.85 and 1.89 Å; H at 1.65 Å; nearest metal Ga at 3.19 Å", "from_the_defect_Å": 1.64, "in_the_perfect_film": "O at 1.82, 1.83, 1.86 and 1.88 Å; nearest metal Ga at 2.78 Å", "moved_from_there_Å": 0.21, "in_the_perfect_film_in_r²SCAN": {"C_Q_MHz": 10.4, "η": 0.44}, "C_Q_MHz": {"r²SCAN": 12.0, "LAK": 12.0, "HSE06": 12.9}, "η": {"r²SCAN": 0.28, "LAK": 0.28, "HSE06": 0.27}}], "other_atoms_within_4_Å": {"columns": "the atom (and its neighbours), its distance from the defect in Å, C_Q in MHz in the perfect film in r²SCAN, the same here in r²SCAN, LAK and HSE06, and η here in r²SCAN", "rows": ["In 10 (4 O and 1 H, was 5 O) 1.89 166 253 249 269 0.91", "O 97 (InGa2) 2.52 4.94 6.26 5.86 6.49 0.24", "O 155 (In2Ga) 2.59 4.77 3.98 3.62 4.20 0.70", "O 138 (InGa2) 2.82 5.57 5.72 5.34 5.94 0.48", "Ga 48 (4 O, was 5 O) 2.83 -28.0 11.2 11.1 11.6 0.49", "O 91 (In3Ga) 2.87 -2.29 -2.99 -2.88 -3.07 0.85", "O 135 (InGa2) 3.00 2.53 2.70 2.48 2.80 0.79", "O 111 (In3Ga) 3.06 2.02 2.02 1.90 2.11 0.40", "O 95 (In2Ga) 3.10 3.69 4.74 4.44 4.93 0.30", "O 76 (Ga3) 3.16 5.06 4.41 4.10 4.60 0.52", "O 107 (In2Ga) 3.17 4.75 5.20 4.88 5.42 0.18", "O 157 (In3Ga) 3.20 -2.97 -2.42 -2.25 -2.55 0.43", "O 146 (In2Ga) 3.24 6.48 6.37 5.93 6.63 0.47", "Ga 66 (5 O) 3.39 19.8 18.8 19.0 19.4 0.75", "In 26 (5 O) 3.39 240 234 230 247 0.54", "Ga 43 (4 O) 3.62 -19.2 -18.7 -18.9 -19.6 0.77", "O 121 (InGa2) 3.64 5.24 -5.30 -5.00 -5.45 0.79", "In 3 (6 O) 3.83 342 350 345 367 0.40", "Ga 67 (4 O) 3.93 15.5 25.2 25.2 26.1 0.85", "Ga 50 (4 O) 3.96 12.6 -11.9 -11.9 -12.4 0.59"]}, "run_times": ["r²SCAN ground state, with core levels and field gradients, in VASP, 2 runs (180 atoms): 663 to 956 s each on 16 vCPUs (AMD EPYC).", "LAK ground state, with core levels and field gradients, in VASP (180 atoms): 741 s on 16 vCPUs (AMD EPYC).", "HSE06 ground state, with core levels and field gradients, in VASP (180 atoms): 2,377 s on 16 vCPUs (Intel Xeon)."]}